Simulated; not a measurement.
{"formula": "C7H6N4NiS2", "space_group": "P2_1/c", "property": "band gap and magnetic moments under pressure", "method": {"name": "r²SCAN+rVV10, from cells of slightly less and more volume with the shape and atoms relaxed, at 0 K", "program": "dft", "known_error": "In our tests of r²SCAN on nine mostly stiff crystals without moments, the gap's dE/d ln V was on average 1.0 eV from the measured one and its dE/dP 7 meV per GPa, though a soft crystal's error per GPa can be many times that, and those tests say nothing of a magnet's slopes."}, "notes": ["Its molecules, chains or layers are only weakly bound to one another, so the modulus, and any slope per GPa, is rough.", "The remaining notes are on the crystal's structure and ground state.", "Without a U, the gap in r²SCAN+rVV10 of a compound with moments on an open d shell can be several times too narrow.", "r²SCAN+rVV10 can choose the wrong magnetic order, or give one to a crystal that really has none."], "caution": "Some of these results are doubtful; see the notes after them.", "structure": {"cell": {"a": 14.101, "b": 5.58, "c": 13.615, "beta": 101.85}, "sites": [["Ni", "2a", 0, 0, 0], ["Ni", "2b", 0.5, 0, 0], ["C", "4e", 0.0043, 0.0149, 0.6116], ["C", "4e", 0.1876, 0.5418, 0.4318], ["C", "4e", 0.203, 0.195, 0.1876], ["C", "4e", 0.2263, 0.104, 0.0924], ["C", "4e", 0.2841, 0.5446, 0.4256], ["C", "4e", 0.3239, 0.0991, 0.0849], ["C", "4e", 0.473, 0.5129, 0.884], ["N", "4e", 0.0042, 0.7084, 0.9218], ["N", "4e", 0.1577, 0.0299, 0.0146], ["N", "4e", 0.3529, 0.0251, 0.0032], ["N", "4e", 0.4728, 0.7085, 0.915], ["H", "4e", 0.1325, 0.6002, 0.369], ["H", "4e", 0.1402, 0.1073, 0.2061], ["H", "4e", 0.187, 0.113, 0.6811], ["H", "4e", 0.2657, 0.1715, 0.2488], ["H", "4e", 0.3073, 0.6045, 0.3588], ["H", "4e", 0.3794, 0.1554, 0.148], ["S", "4e", 0.0192, 0.7465, 0.6591], ["S", "4e", 0.474, 0.2599, 0.341]], "relaxed_in": "r²SCAN+rVV10", "starting_structure": "a measured one from the Crystallography Open Database"}, "values": {"gap_slope_with_pressure_meV_per_GPa": 49.5, "gap_slope_with_log_volume_eV": -0.8, "least_direct_gap_slope_with_log_volume_eV": null, "log_moment_slope_with_log_volume": -0.02, "hydrostatic_bulk_modulus_GPa": 16.2}, "ground_state": {"method": "r²SCAN+rVV10", "program": "dft", "energy_above_hull_meV_per_atom": 245, "band_gap_eV": 1.98, "magnetic_order": "antiferromagnetic"}, "notes_on_the_results": {"notes": ["With 2% less and more volume (steps of 0.02 in ln V), and the shape and atoms relaxed, in the same magnetic order, the pressure changes by +0.36 and −0.29 GPa, which is a bulk modulus of 16.2 GPa. Each 1% of volume changes a by 0.17%, b by 0.18% and c by 0.59%, and the angles too.", "The r²SCAN+rVV10 gap changes by +14 meV when squeezed and by −18 meV when stretched, so dE/d ln V is −0.80 eV and dE/dP is 49.5 meV per GPa.", "The least direct gap changes by +1 meV when squeezed and by −14 meV when stretched. Those make no single slope. The squeezed side alone gives a dE/d ln V of −0.03 eV and the stretched side −0.72, and neither counts as a result.", "The integral of the spin density's size, which is 0.11 μB per atom, changes by +0.03% when squeezed and by −0.04% when stretched, so d ln m/d ln V is −0.02.", "A slope of under 1 eV in the volume is within the method's error, so even its sign is unsure."]}, "run_times": {"this_property": ["r²SCAN+rVV10 relaxation in a fixed cell, 7 runs (80 atoms, 48 k-points, spin-polarised): from 2.7 min (4 steps) to 11 min (8 steps) on 16 vCPUs (Intel Xeon), summing to 34 min.", "r²SCAN+rVV10 single point with band energies, 3 runs (80 atoms, 48 k-points, spin-polarised): from 2.5 min (bands at 54 k-points) to 2.8 min (bands at 34 k-points) on 16 vCPUs (Intel Xeon), summing to 7.9 min.", "Together these used 11 vCPU-hours."]}}